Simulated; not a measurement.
{"formula": "CeSiO4", "space_group": "I4_1/amd", "property": "point defect", "of": {"defect": "P on Si's site"}, "method": {"name": "HSE06 supercell at one k-point, with the atoms held where r²SCAN left them after a search in PBEsol, and corrected for its size", "program": "VASP 6.6.1, with our DFT code for the band gap and the permittivities, and pydefect 0.10.1 for the correction"}, "notes": ["Charges from +1 to −1 were calculated, in a supercell of 72 atoms whose images lie 9.9 Å apart. There, at one mean-value k-point, away from Γ, VASP relaxed nine defect structures with PBEsol, and then, with r²SCAN, the best at each charge that the defect held. A relaxation stops, often at its first step in the second functional, once it is predicted to gain under 4 meV more in the first or 8 meV in the second, and that gain is counted. One that runs out of steps may have up to 50 meV left. The size correction (after Kumagai and Oba) uses a static permittivity of 16 to 22 by axis.", "The remaining notes are on the crystal's structure and ground state.", "The gap in r²SCAN is typically 20 to 30% too narrow, by our tests."], "caution": "Some of these results are doubtful; see the notes after them.", "values": {"stable_charges": null, "transition_levels": null}, "structure": {"origin_choice": 2, "cell": {"a": 6.996, "c": 6.234}, "sites": [["Ce", "4a", 0, 0.75, 0.125], ["Si", "4b", 0, 0.25, 0.375], ["O", "16h", 0, 0.0712, 0.2066]], "relaxed_in": "r²SCAN", "starting_structure": "a measured one from the Crystallography Open Database"}, "ground_state": {"method": "r²SCAN", "program": "our DFT code", "energy_above_hull_meV_per_atom": 22, "magnetic_order": "none"}, "notes_on_the_results": {"notes": ["VASP then ran HSE06 on three of the defect's structures and on the perfect cell, with the atoms held. Those are the states that were stable in r²SCAN or might become so, and the hybrid hasn't tested any other charge. The valence-band top is the perfect cell's highest level, moved by r²SCAN's step from its k-point to the true top, and the gap of 3.2 eV is HSE06's by our DFT code.", "Its levels in HSE06 aren't settled, since not every run finished soundly.", "Counting from the valence-band top, the study from r²SCAN's energies, in the same gap, has (+1/0) at 2.42 eV.", "These further numbers aren't settled. HSE06 has only a state at a charge of +1, and so no level."], "on_the_method": {"known_error": "Twenty donors' levels were 0.13 eV from measured ones on average, but the eight deeper than 0.1 eV were 0.3 off and the worst 1.2."}}, "run_times": {"this_property": ["Our DFT code, r²SCAN single point (12 atoms, 4×4×4 k-mesh): 7 s on 4 vCPUs (Intel Xeon 6975P-C).", "Our DFT code, HSE06 single point with band energies (12 atoms, 4×4×4 k-mesh, bands at 3 k-points): 31 s on 16 vCPUs (Intel Xeon).", "Our DFT code, r²SCAN single point with band energies (12 atoms, 5×5×5 k-mesh, bands at 4 k-points): 8 s on 4 vCPUs (Intel Xeon).", "Our DFT code, r²SCAN DFPT Γ-point phonons, permittivity and Born charges with their ground state (12 atoms, 5×5×5 k-mesh, 6×6×6 k-mesh for the field's response in a reduced basis, 12×12×12 k-mesh for the sum of the electric susceptibility): 4.5 min on 16 vCPUs (Intel Xeon).", "pydefect, finite-size charge corrections, 13 runs: 1 to 3 s each on 4 vCPUs (AMD EPYC), summing to 29 s.", "Its runs, timed or not, include those on the perfect crystal, and the semilocal search for the defect's structures."]}}